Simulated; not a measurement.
{"formula": "Ca2Pt4ZnGe3", "space_group": "P-4m2", "property": "orbital make-up of the electronic states", "method": {"name": "r²SCAN, with Löwdin's projections of the states", "program": "our DFT code", "known_error": "In our tests on 61 crystals, our DFT code and VASP agreed within 0.05 eV on a centre and 1 point on a share nine times in ten, but another choice of orbitals often changes a share by 10 to 60% of itself, and typically moves a centre by 0.1 eV, or by 0.3 for an early metal's d and 0.7 for a metal's p."}, "notes": ["Our DFT code projects the states on free atoms' orbitals, made orthogonal by Löwdin's method, and our own script averages over energy, so counts and shares are approximate.", "A shell's centre is the mean energy of the middle 80% of its filled states, over all its element's atoms, and its marks are the means around their 10% and 90% points. Its count includes its share of the bonds, so a formally empty shell has one too.", "In our tests against measurement (in arXiv:1505.05245 and arXiv:2007.11150), r²SCAN put the d states of Zn and Cd 1.6 to 3.2 eV too high.", "Energies are from the Fermi level, and states are counted down to −12 eV, or −17 for Zn 3d, Ge 4s and Ge 4p. A shell may have gaps between its marks, so its centre is a mean and needn't be a level. Weight in a distant band can pull a mark far out, and the centre too.", "Densities of states are of both spins, and are converged to about 5%, except beside narrow peaks and in dips. Those at the Fermi level are averaged over about 0.1 eV, so beside a steep edge they take in its tail.", "The rest of the states lies in shells that aren't named, such as most elements' outer s, or in no orbital, as between the atoms. Most metals' empty p shells aren't projected on, so their neighbours' counts and shares take in part of that weight.", "The empty d shell of Ca is projected on for the shares, and not for the counts.", "The d shell of Ca is wide enough to take in part of the neighbours' states, so its weight at the Fermi level can be too high.", "These states are calculated without spin–orbit coupling, which would split Pt 5d."], "structure": {"cell": {"a": 4.239, "c": 10.352}, "sites": [["Ca", "2g", 0, 0.5, 0.2526], ["Pt", "1a", 0, 0, 0], ["Pt", "1b", 0.5, 0.5, 0], ["Pt", "2g", 0, 0.5, 0.6336], ["Zn", "1c", 0.5, 0.5, 0.5], ["Ge", "1d", 0, 0, 0.5], ["Ge", "2g", 0, 0.5, 0.8677]], "relaxed_in": "r²SCAN", "starting_structure": "a calculated one from the Alexandria database"}, "values": {"filled_shells": {"Pt 5d": {"electrons_per_atom": 9.1, "centre_eV": -3.82, "lower_mark_eV": -5.8, "upper_mark_eV": -2.1}, "Zn 3d": {"electrons_per_atom": 10.0, "centre_eV": -7.53, "lower_mark_eV": -7.6, "upper_mark_eV": -6.7}, "Ge 4s": {"electrons_per_atom": 1.6, "centre_eV": -9.3, "lower_mark_eV": -10.9, "upper_mark_eV": -2.6}, "Ge 4p": {"electrons_per_atom": 3.2, "centre_eV": -3.91, "lower_mark_eV": -6.5, "upper_mark_eV": -0.5}}, "states_at_the_fermi_level_per_eV_per_atom": 0.5, "mean_states_per_eV_per_atom_in_ranges_from_the_fermi_level": {"−1.5 to 0 eV": 0.39, "−0.3 to 0 eV": 0.59, "0 to 0.3 eV": 0.47, "0 to 1.5 eV": 0.39}, "shares_at_the_fermi_level_percent": {"Pt 5d": 34, "Ge 4p": 32, "Ca 3d": 15, "Ge 4s": 3, "the rest": 16}, "states_at_the_fermi_level_per_eV_per_atom_of_its_element": {"Ca 3d": 0.38, "Pt 5d": 0.42, "Zn 3d": 0.012, "Ge 4s": 0.046, "Ge 4p": 0.54}}, "ground_state": {"method": "r²SCAN", "program": "our DFT code", "energy_above_hull_meV_per_atom": 0, "magnetic_order": "none"}, "notes_on_the_results": {"notes": ["Within 1.5 eV of the Fermi level the density of states, per eV and atom and averaged over about 0.1 eV, is highest (0.61) at −0.20 eV. It stays above half of that from −1.38 to +1.38 eV. Within 1.5 eV of the Fermi level it is lowest (0.28) at the upper end of that range."]}, "run_times": {"this_property": ["Our DFT code, r²SCAN single point with density of states, 2 runs (10 atoms, 324 k-points, 1,792-point k-mesh for the density of states): 33 to 34 s each on 16 vCPUs (AMD EPYC).", "Of these, the runs added for the analysis of the shells (methods run: r²SCAN) used 8.8 vCPU-minutes.", "Of these, the runs added for the analysis of the Fermi level (methods run: r²SCAN) used 9.1 vCPU-minutes.", "A calculation may also rest on runs that weren't added for it."]}}